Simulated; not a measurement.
{"formula": "SrY2O4", "space_group": "Fd-3m", "property": "point defect", "of": {"defect": "Sr on Y's site"}, "method": {"name": "HSE06 supercell at one k-point, with the atoms held where r²SCAN left them after a search in PBEsol, and corrected for its size", "program": "VASP 6.6.1, with our DFT code for the band gap and the permittivities, and pydefect 0.10.1 for the correction", "known_error": "This sort of defect wasn't checked systematically, but donors' levels deeper than 0.1 eV were 0.3 eV from measured ones on average, and anion vacancies' 0.5 eV; it binds localised holes less deeply than our study in r²SCAN, by up to 2 eV in the widest gaps."}, "notes": ["Charges from +1 to −1 were calculated, in a supercell of 56 atoms whose images lie 9.8 Å apart. There, at one mean-value k-point, away from Γ, VASP relaxed nine defect structures with PBEsol, and then, with r²SCAN, the best at each charge that the defect held. A relaxation stops, often at its first step in the second functional, once it is predicted to gain under 4 meV more in the first or 8 meV in the second, and that gain is counted. One that runs out of steps may have up to 50 meV left. The size correction (after Kumagai and Oba) uses a static permittivity of 13.0.", "Only the nearest neighbours are listed, so longer bonds may be left out.", "The remaining notes are on the crystal's structure and ground state.", "The gap in r²SCAN is typically 20 to 30% too narrow, by our tests."], "caution": "Some of these results are doubtful; see the notes after them.", "structure": {"origin_choice": 2, "cell": {"a": 9.78}, "sites": [["Sr", "8a", 0.125, 0.125, 0.125], ["Y", "16d", 0.5, 0.5, 0.5], ["O", "32e", 0.2669, 0.2669, 0.2669]], "relaxed_in": "r²SCAN", "starting_structure": "a calculated one from the Open Quantum Materials Database"}, "values": {"host_band_gap_eV": 5.28, "stable_charges": [0, -1], "further_charges_may_be_stable": true, "transition_levels": [{"charges": "0/-1", "above_valence_band_eV": null, "below_conduction_band_eV": null}]}, "ground_state": {"method": "r²SCAN", "program": "our DFT code", "energy_above_hull_meV_per_atom": 26, "magnetic_order": "none"}, "notes_on_the_results": {"notes": ["VASP then ran HSE06 on two of the defect's structures and on the perfect cell, with the atoms held. Those are the states that were stable in r²SCAN or might become so, and the hybrid hasn't tested any other charge. The valence-band top is the perfect cell's highest level, moved by r²SCAN's step from its k-point to the true top, and the gap of 5.3 eV is HSE06's by our DFT code.", "As the Fermi level rises through the gap, the defect's charge goes from 0 to −1. (0/−1) isn't settled: at a charge of 0, the study in r²SCAN, with self-interaction taken out, traps its hole, and the hybrid binds it less than that study does, and by under 0.6 eV if at all, on a structure from that study. It isn't known whether the defect can turn positive.", "Counting from the valence-band top, the study from r²SCAN's energies, in the same gap, has (0/−1) at 0.91 eV. That study's energy at a charge of 0 isn't plain r²SCAN's, whose self-interaction tends to spread a carrier. The trapped hole's energy is taken from its orbital, as calculated in the same structure without that carrier.", "At a charge of −1, it has 6 O at 2.49 Å, where Y had 6 O at 2.29 Å.", "With self-interaction taken out, the study in r²SCAN traps a hole 0.91 eV from the valence-band top, at a charge of 0. Methods can differ by half an eV or more on such a carrier, even on one structure.", "These further numbers aren't settled. A state at a charge of 0 isn't counted, since a carrier is bound less than in r²SCAN with its self-interaction taken out. If it is counted, then by HSE06's own states, at 0 and −1, (0/−1) lies 0.46 eV above the valence-band top.", "No starting structure put a second hole into the first one's distortion, so a state with two may lie lower than any here, which would deepen its level or add one.", "HSE06 often makes so wide a gap too narrow, by a few tenths of an eV or, in the widest, by over 2 eV, so levels may lie further from one edge or both than is given, and one just inside the true gap may be missed.", "The remaining notes are on the crystal's structure and ground state.", "The crystal lies 26 meV per atom above another structure of this formula, a measured one (COD 2002282) in space group Pnma."]}, "run_times": {"this_property": ["Our DFT code, r²SCAN single point (14 atoms, 4×4×4 k-mesh): 7 s on 4 vCPUs (AMD EPYC).", "Our DFT code, HSE06 single point with band energies (14 atoms, 3×3×3 k-mesh, bands at 1 k-point): 18 s on 16 vCPUs (AMD EPYC).", "Our DFT code, r²SCAN single point with band energies (14 atoms, 5×5×5 k-mesh, bands at 4 k-points): 9 s on 4 vCPUs (AMD EPYC).", "Our DFT code, r²SCAN DFPT Γ-point phonons, permittivity and Born charges with their ground state (14 atoms, 4×4×4 k-mesh, further k-points of its own for the field's response): 29 s on 16 vCPUs (AMD EPYC).", "pydefect, finite-size charge corrections, 12 runs: 2 to 3 s each on 4 vCPUs, summing to 25 s.", "Its runs, timed or not, include those on the perfect crystal, and the semilocal search for the defect's structures."]}}